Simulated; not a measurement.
{"formula": "KIO3", "space_group": "R3m", "property": "relaxed structure and ground state", "method": {"name": "r²SCANh", "program": "dft", "in_general": "The crystal is relaxed with density functional theory in a plane-wave PAW code, using r²SCANh, a hybrid of r²SCAN with a tenth of exact exchange, with spin. DFT starts from a learned potential's guess (PET-MAD or PET-OMat) where that lies near the starting structure, and from the starting structure too where the guess goes far. A few collinear magnetic orders are tried wherever a moment survives, and the relaxation keeps the starting symmetry unless such an order lowers it. All this is at 0 K, for perfectly ordered crystals, without zero-point energy, spin–orbit coupling, a Hubbard U or long-range dispersion forces. Here r²SCAN relaxes each crystal first and searches its magnetic orders. r²SCANh then relaxes it again on a coarser k-mesh, and its energy is corrected to the usual mesh by the change that r²SCAN shows between the two. That leaves an error of about 2 meV per atom in an insulator, and up to 20 in a metal. Where both functionals give a crystal no moments and a gap of over 0.15 eV, and r²SCAN shows that the coarser mesh displaces its structure, that is corrected in the same way.", "caveats": ["At room temperature the crystal is triclinic, so a measurement may be of that form and not of this one."]}, "structure": {"cell": {"a": 6.25, "c": 7.908}, "sites": [["K", "3a", 0, 0, 0], ["I", "3a", 0, 0, 0.5051], ["O", "9b", 0.1471, 0.8529, 0.397]], "relaxed_in": "r²SCANh", "starting_structure": "a calculated one from the Materials Project", "before_relaxation": {"space_group": "R3m", "cell": {"a": 6.203, "c": 7.864}, "sites": [["K", "3a", 0, 0, 0], ["I", "3a", 0, 0, 0.4985], ["O", "9b", 0.1488, 0.8512, 0.3883]]}}, "values": {"volume_Å3_per_atom": 17.84, "density_g_per_cm3": 3.98, "formation_energy_eV_per_atom": -0.951, "band_gap_eV": 3.73, "least_direct_gap_eV": 3.73, "magnetic_order": "none"}, "notes_on_the_results": {"notes": ["Relaxed KIO₃: space group R3m, 5 atoms in the primitive cell, 17.84 Å³ per atom, 3.98 g/cm³", "Neighbours: K has 12 O (3 at 2.93, 6 at 3.17 and 3 at 3.52 Å) [KO₁₂ cuboctahedron]. I has 3 O at 1.81 Å [IO₃ trigonal pyramid]. O has 1 I at 1.81 Å and 4 K (1 at 2.93, 2 at 3.17 and 1 at 3.52 Å). The shortest K–I distance is 3.83 Å.", "Formation energy: −0.951 eV per atom, from bcc K (space group Im-3m), solid I₂ (space group Cmce) and O₂ molecules.", "Magnetism: no moments.", "r²SCAN had relaxed the crystal to 17.87 Å³ per atom.", "Band gap (r²SCANh): 3.73 eV, direct, at the zone-boundary point k = (0, 0, 1.5). On this structure r²SCAN's gap is 3.07 eV, and direct. Here k is in the reciprocal axes of the conventional cell."]}, "run_times": {"this_calculation": ["r²SCAN single point, 4 runs (5 atoms): from 2 s (32 k-points) to 6 s (108 k-points, spin-polarised) on 4 vCPUs (AMD EPYC), summing to 17 s.", "r²SCAN relaxation (5 atoms, 108 k-points, 8 steps): 11 s on 4 vCPUs (AMD EPYC).", "r²SCANh relaxation (5 atoms, 32 k-points, 5 steps): 31 s on 16 vCPUs (Intel Xeon).", "r²SCAN single point with band energies, 2 runs (5 atoms, 108 k-points): 4 s (bands at 10 k-points) and 9 s (bands at 102 k-points) on 4 vCPUs (Intel Xeon).", "r²SCANh single point (5 atoms, 54 k-points): 4 s on 16 vCPUs (AMD EPYC).", "Together these used 12 vCPU-minutes."]}}